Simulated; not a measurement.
{"formula": "Y2PdAu", "space_group": "P2_1/m", "property": "Bader charges", "method": {"name": "r²SCAN, with Bader's analysis of the density", "program": "our DFT code", "known_error": "In our tests on over 100 crystals, our DFT code's and VASP's mean charges of an element differed by 0.01 e in the median, and by about 0.3 e at most, in perchlorates, where our DFT code's match a calculation with all the electrons."}, "notes": ["A Bader charge is not an oxidation state: in a salt it's usually smaller, and in an alloy it also counts how the atoms share the space.", "Our own script averages the atoms' charges, and gives any maximum of the density on a bond between two like atoms of a non-metal or metalloid to those atoms.", "Electrons between the atoms, as in an electride, count as an atom's unless the density has a maximum there.", "The values leave out spin–orbit coupling."], "caution": "The crystal's structure or ground state is in some doubt; see the notes after the results.", "values": {"mean_charges_e": {"Y": 1.69, "Pd": -1.63, "Au": -1.76}, "mean_basin_volumes_Å3": {"Y": 16.2, "Pd": 28.8, "Au": 31.2}}, "structure": {"cell": {"a": 5.649, "b": 4.608, "c": 7.552, "beta": 109.77}, "sites": [["Y", "2e", 0.2204, 0.25, 0.4319], ["Y", "2e", 0.2284, 0.25, 0.9299], ["Pd", "2e", 0.6705, 0.25, 0.2936], ["Au", "2e", 0.6705, 0.25, 0.7917]], "relaxed_in": "r²SCAN", "starting_structure": "a calculated one from the Alexandria database"}, "ground_state": {"method": "r²SCAN", "program": "our DFT code", "energy_above_hull_meV_per_atom": 0, "magnetic_order": "none"}, "notes_on_the_results": {"notes": ["The remaining notes are on the crystal's structure and ground state.", "Learned potentials relaxed some other structures of this formula and put them higher, and DFT didn't calculate them, so one may still be lower."]}, "run_times": {"this_property": ["Our DFT code, r²SCAN single point with Bader charges (8 atoms, 490 k-points): 10 s on 16 vCPUs (AMD EPYC)."]}}